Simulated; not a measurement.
{"formula": "Sr2TaPt7P3", "space_group": "I-4m2", "property": "Bader charges", "method": {"name": "r²SCAN, with Bader's analysis of the density", "program": "our DFT code", "known_error": "In our tests on over 100 crystals, our DFT code's and VASP's mean charges of an element differed by 0.01 e in the median, and by about 0.3 e at most, in perchlorates, where our DFT code's match a calculation with all the electrons."}, "notes": ["Sites are numbered by element in the order of the structure's list, and are given only where an element's atoms differ by 0.05 e or more.", "A Bader charge is not an oxidation state: in a salt it's usually smaller, and in an alloy it also counts how the atoms share the space.", "Our own script averages the atoms' charges, and gives any maximum of the density on a bond between two like atoms of a non-metal or metalloid to those atoms.", "Electrons between the atoms, as in an electride, count as an atom's unless the density has a maximum there.", "The values leave out spin–orbit coupling."], "values": {"mean_charges_e": {"Sr": 1.42, "Ta": 1.87, "Pt": -0.57, "P": -0.24}, "charges_of_unlike_sites_e": {"Pt1": -0.54, "Pt2": -0.71, "Pt3": -0.51, "Pt4": -0.5, "P1": -0.28, "P2": -0.22}, "mean_basin_volumes_Å3": {"Sr": 16.2, "Ta": 12.1, "Pt": 19.8, "P": 15.9}}, "structure": {"cell": {"a": 4.119, "c": 27.203}, "sites": [["Sr", "4e", 0, 0, 0.1662], ["Ta", "2a", 0, 0, 0], ["Pt", "2b", 0, 0, 0.5], ["Pt", "4e", 0, 0, 0.2923], ["Pt", "4f", 0, 0.5, 0.0686], ["Pt", "4f", 0, 0.5, 0.5691], ["P", "2c", 0, 0.5, 0.25], ["P", "4e", 0, 0, 0.3796]], "relaxed_in": "r²SCAN", "starting_structure": "a calculated one, made by putting other elements into a structure from the Materials Project or the Crystallography Open Database and relaxing it with the learned potential PET-OMat"}, "ground_state": {"method": "r²SCAN", "program": "our DFT code", "energy_above_hull_meV_per_atom": 31, "magnetic_order": "none"}, "run_times": {"this_property": ["Our DFT code, r²SCAN single point with Bader charges (13 atoms, 400 k-points): 53 s on 4 vCPUs (AMD EPYC)."]}}